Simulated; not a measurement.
{"formula": "CuTaS2", "space_group": "P6_3mc", "property": "electric field gradients and quadrupole couplings", "method": {"name": "r²SCAN", "program": "dft", "known_error": "In our tests on 74 crystals, 83 quadrupole couplings of various elements lay typically 10% from the measured ones, and within 25% four times in five, though small ones can be far off."}, "notes": ["The gradients are for atoms at rest. Vzz is the tensor's principal value of largest size. A coupling is the size of eQVzz/h, for the isotope's tabulated quadrupole moment Q (Stone, IAEA, INDC(NDS)-0833, 2021). A site's number counts its element's sites in the structure's order.", "Spin–orbit coupling is left out, which can move the gradients at and beside Ta. In our tests it moved some heavy elements' by next to nothing, and Bi's in Bi₂Se₃ by over half.", "The remaining notes are on the crystal's structure and ground state.", "r²SCAN puts Cu's and Ag's filled d levels too high, so such a compound's gap is typically 0.6 to 1.1 eV too narrow, and can close."], "caution": "Some of these results are doubtful; see the notes after them.", "values": {"sites": {"Cu": {"Vzz_1e21_V_per_m2": -5.16, "asymmetry": 0.0, "Vzz_axis": "along c (towards a neighbouring S)", "isotope": "63Cu", "quadrupole_coupling_size_MHz": 27.4, "highest_NQR_line_MHz": 13.7}, "Ta": {"Vzz_1e21_V_per_m2": -6.37, "asymmetry": 0.0, "isotope": "181Ta", "quadrupole_coupling_size_MHz": 488, "highest_NQR_line_MHz": 105}, "S1": {"Vzz_1e21_V_per_m2": -0.66, "asymmetry": 0.0, "isotope": "33S", "quadrupole_coupling_size_MHz": 1.11, "highest_NQR_line_MHz": 0.554}, "S2": {"Vzz_1e21_V_per_m2": 1.31, "asymmetry": 0.0, "isotope": "33S", "quadrupole_coupling_size_MHz": 2.19, "highest_NQR_line_MHz": 1.1}}}, "structure": {"cell": {"a": 3.363, "c": 13.221}, "sites": [["Cu", "2b", "1/3", "2/3", 0], ["Ta", "2b", "1/3", "2/3", 0.2181], ["S", "2b", "1/3", "2/3", 0.597], ["S", "2b", "1/3", "2/3", 0.8344]], "relaxed_in": "r²SCAN", "starting_structure": "a calculated one from the Alexandria database"}, "ground_state": {"method": "r²SCAN", "program": "dft", "energy_above_hull_meV_per_atom": 52, "magnetic_order": "none"}, "notes_on_the_results": {"notes": ["By Löwdin's projections, Cu's d orbitals hold 9.78 electrons, and dxy + dx²−y² − (dxz + dyz)/2 − dz² is +0.05, with z along the axis of Vzz. These counts move charge from anions to cations, so they compare only between sites with like neighbours, and to about 0.03 electron. A positive imbalance makes Vzz more positive, but uneven p orbitals, which aren't counted, often outweigh it.", "At Ta, S1 and S2, a coarser mesh of k-points may change the gradient by up to a quarter, or by 0.04 × 10²¹ V/m² where it is small."]}, "run_times": {"this_property": ["r²SCAN single point with electric field gradients (8 atoms, 4,032 k-points): 17 s on 16 vCPUs (Intel Xeon).", "r²SCAN single point with electric field gradients (8 atoms, 1,805 k-points): 46 s on 4 vCPUs (Intel Xeon).", "r²SCAN single point (8 atoms, 900 k-points): 37 s on 4 vCPUs (Intel Xeon).", "Together these used 10 vCPU-minutes."]}}